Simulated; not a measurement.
{"formula": "Sr4SeS3", "space_group": "C2/m", "property": "point defect", "of": {"defect": "N on S's site", "site": ["S", "4i", 0.2514, 0, 0.7491]}, "method": {"name": "r²SCAN+rVV10 supercell at one k-point, searched from several starting structures in PBEsol, corrected for its size, and set against HSE06's band edges", "program": "VASP 6.6.1, with our DFT code for the band edges and the permittivity, our DFT code for the search for higher spins, and pydefect 0.10.1 for the correction", "known_error": "Twenty-four acceptors' levels were 0.26 eV from measured ones on average, and mostly too deep; formation energies were 0.5 eV off for Schottky and Frenkel pairs, nearly all in halides, and a like calculation of neutral oxygen vacancies was 0.8 eV off."}, "notes": ["The remaining notes are on the crystal's structure and ground state.", "The gap in r²SCAN+rVV10 is typically 20 to 30% too narrow, by our tests."], "structure": {"cell": {"a": 14.241, "b": 4.293, "c": 7.44, "beta": 100.04}, "sites": [["Sr", "4i", 0.1255, 0, 0.3804], ["Sr", "4i", 0.3714, 0, 0.129], ["Se", "2a", 0, 0, 0], ["S", "2d", 0, 0.5, 0.5], ["S", "4i", 0.2514, 0, 0.7491]], "relaxed_in": "r²SCAN+rVV10", "starting_structure": "a calculated one from the Materials Project"}, "values": {"host_band_gap_eV": 3.27, "stable_charges": null, "transition_levels": [{"charges": "+3/+2", "above_valence_band_eV": null, "below_conduction_band_eV": null}, {"charges": "+2/0", "above_valence_band_eV": null, "below_conduction_band_eV": null}, {"charges": "0/-1", "above_valence_band_eV": 1.62, "below_conduction_band_eV": 1.65}], "formation_energy_with_fermi_level_at_valence_band_top_eV": {"+3": null, "+2": null, "+1": null, "0": 1.42, "-1": 3.04}, "formation_energy_with_fermi_level_in_mid_gap_eV": 1.41, "growth_for_these_energies": {"favours_the_defect": "most", "chemical_potentials_from_elements_at_0_K_eV": {"N": -1.03, "S": -4.41}, "in_equilibrium_with": ["the phases into which the crystal would decompose, in its place", "N₂ gas at 1000 K and 1 bar", "solid SrS from the Materials Project", "solid Sr₂N from the Materials Project"]}, "unpaired_electrons": {"+3": null, "+2": null, "0": 1, "-1": 0}, "capture_of_a_carrier": {"charge_before": 0, "captures": "electron", "zero_phonon_line_eV": 1.65, "relaxation_energy_eV": 0.66, "mean_phonon_energy_meV": 20, "huang_rhys_factor": 32.7, "classical_barrier_to_nonradiative_capture_eV": 0.37, "emission_peak_if_radiative_eV": 0.99, "emission_width_at_300_K_eV": 0.45}}, "ground_state": {"method": "r²SCAN+rVV10", "program": "our DFT code", "energy_above_hull_meV_per_atom": 5, "magnetic_order": "none"}, "notes_on_the_results": {"notes": ["Charges from +3 to −1 were calculated, in a supercell of 48 atoms whose images lie 11.4 Å apart. There, at one mean-value k-point, away from Γ, VASP relaxed 20 defect structures with PBEsol, and then, with r²SCAN+rVV10, the best at each charge that the defect held. A relaxation stops, often at its first step in the second functional, once it is predicted to gain under 4 meV more in the first or 8 meV in the second, and that gain is counted. One that runs out of steps may have up to 50 meV left. The size correction (after Kumagai and Oba) uses a static permittivity of 10.3. Of two sites it is on the one that is lowest at a charge of −1, by 0.05 eV in PBEsol. Its other charges were started only there, and on another site its levels may differ.", "Aligned by the mean electrostatic potential, HSE06's valence-band top lies 0.37 eV below r²SCAN+rVV10's, and its conduction-band bottom 0.21 eV above r²SCAN+rVV10's, whose gap is 2.70 eV with the supercell's settings. Unless it is said below, a deep level stays put while those edges move, so its depth changes by that edge's shift.", "A charge between +2 and 0 may be stable too.", "At a charge of −1, it has 6 Sr at 2.72 to 2.77 Å, where S had 6 Sr at 3.00 to 3.04 Å. At a charge of 0, with one unpaired electron and 93% of the atoms' spin on one N, it has 6 Sr at 2.84 to 2.92 Å, where S had 6 Sr at 3.00 to 3.04 Å. At a charge of +2, with one unpaired electron and 75% of the atoms' spin on one N, it has 1 S at 1.67 Å and 2 Sr at 2.45 Å, where S had 6 Sr at 3.00 to 3.04 Å (of which 4 Sr are now 3.82 to 5.27 Å away), and lies 2.5 Å off the site. At a charge of +3, with two unpaired electrons and 88% of the atoms' spin on one N and one S, it has 1 S at 1.58 Å and 2 Sr at 2.58 Å, where S had 6 Sr at 3.00 to 3.04 Å (of which 4 Sr are now 4.19 to 5.67 Å away), and lies 2.9 Å off the site.", "These energies put the crystal 5 meV per atom above its competing phases of other formulas, which is within the functional's error, so it is taken as level with them, which narrows the chemical potentials' range or fixes them.", "Where a closed shell's last filled and first empty orbitals lay close in energy and were at least partly localised, our DFT code relaxed it in r²SCAN+rVV10 both without spin and as a triplet. For the charge of +3, where they lay 0.17 eV apart, the triplet was then relaxed in VASP too, and there it lies 0.55 eV lower than the closed shell, and so takes its place. No state with opposed spins and no net moment was sought.", "At a charge of 0 the defect can capture an electron from the conduction-band bottom, which frees 1.65 eV. The atoms then move, by 3.5 amu^½ Å in mass-weighted distance, and give 0.66 eV to phonons, so the emission peaks at 0.99 eV. Of that relaxation, 0.24 eV is the correction for the cell's size, mostly for the ions' polarisation beyond it. The motion and its forces are only those within the cell. By the forces that set off that motion, the phonons' mean energy is 20 meV, and so the Huang–Rhys factor is 33. That makes the band 0.27 eV wide at half its height in the cold, and 0.45 eV at 300 K. The two states' parabolas cross 0.37 eV up, which is the classical barrier to capture without light. Any error in HSE06's gap passes into these energies. Stiff modes rule the phonons' mean energy, so the Huang–Rhys factor is a lower bound. In our tests in GaN, this method's emission peaks were 0.15 to 0.9 eV too low.", "N₂ is taken as no richer than at 1000 K and 1 bar, and all else is at 0 K. With the Fermi level less than 0.23 eV below the conduction-band bottom its energy is below zero, so it would form until it had pushed the Fermi level back.", "Each charge's spin was chosen at a k-point that splits degenerate levels, and in PBEsol unless another came close there or a triplet was run as above, so a higher one may be the true one. At a charge of +2 and +3 it has moved so far that it is really an interstitial beside a vacancy. Only the nearest neighbours are listed, so longer bonds may be left out. HSE06 often makes so wide a gap too narrow, by a few tenths of an eV or, in the widest, by over 2 eV, so levels may lie further from one edge or both than is given, and one just inside the true gap may be missed. The edges' error also passes into the formation energies of charged states, and of those with a shallow or localised carrier.", "With two or more holes, this defect may have a lower structure than the search found, since the atoms around it can then bond or move in more ways than were tried. So the values that this is likeliest to change aren't given, and the others are for the structures that were found."]}, "run_times": {"this_property": ["Our DFT code, r²SCAN single point, 2 runs (8 atoms): 8 s (48 k-points) and 12 s (200 k-points) on 4 vCPUs (AMD EPYC).", "Our DFT code, r²SCAN single point with band energies, 3 runs (8 atoms, 48 k-points): from 8 s (bands at 15 k-points) to 19 s (bands at 97 k-points) on 4 vCPUs (AMD EPYC), summing to 37 s.", "Our DFT code, HSE06 single point (8 atoms, 48 k-points): 23 s on 16 vCPUs (AMD EPYC).", "Our DFT code, r²SCAN single point with band energies (8 atoms, 80 k-points, bands at 4 k-points): 8 s on 4 vCPUs (AMD EPYC 9R45).", "Our DFT code, r²SCAN DFPT Γ-point phonons, permittivity and Born charges with their ground state (8 atoms, 48 k-points, further k-points of its own for the field's response): 2.2 min on 4 vCPUs (Intel Xeon Platinum 8488C).", "pydefect, finite-size charge corrections, 26 runs: 1 to 5 s each on 4 vCPUs, summing to 50 s.", "Our DFT code, r²SCAN+rVV10 relaxation of a supercell's atoms, to compare its spins, 2 runs (48 atoms, 1 k-point): 2.4 min (2 steps) and 7.3 min (spin-polarised, 4 steps) on 4 vCPUs (Intel Xeon).", "Its runs, timed or not, include those on the perfect crystal, and any on an element, but not those behind its hull of competing phases."]}}